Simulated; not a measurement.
{"formula": "CuAlO2", "space_group": "P6_3/mmc", "property": "Raman spectrum", "method": {"name": "harmonic modes at Γ, from force constants, Born charges and Raman tensors by perturbation theory in r²SCAN, with Placzek's formula for a powder's areas at 532 nm and 300 K, off resonance", "program": "The DFT code, with our own scripts for the modes, their symmetries and their areas", "known_error": "In our tests on 40 insulators, half of 110 measured Raman lines were met within 1.4%, and nine in ten within 7%; the line of largest area was the one that is measured strongest in 8 of 10 crystals (whose spectra we took from memory), and no efficiency was set against a measured one."}, "notes": ["Strongest means of largest area. Widths aren't calculated, and a narrow line may stand taller.", "Only a few kinds of bond are examined in naming a mode's motion, so it may also stretch others.", "The remaining notes are on the crystal's structure and ground state.", "r²SCAN puts Cu's and Ag's filled d levels too high, so such a compound's gap is typically 0.8 to 1.5 eV too narrow, and can close."], "caution": "Some of these results are doubtful; see the notes after them.", "values": {"lines_allowed_by_symmetry": 4, "strongest_line_cm-1": 773, "strongest_line_percent_of_area": 80, "strongest_line_efficiency_1e-9_per_cm_per_sr": 130, "total_efficiency_1e-9_per_cm_per_sr": 160, "lines": [{"frequency_cm-1": 108, "symmetry": "E2g", "area_percent_of_strongest": 2, "kinetic_energy_and_motion": "Cu 99%"}, {"frequency_cm-1": 427, "symmetry": "E1g", "area_percent_of_strongest": 17, "kinetic_energy_and_motion": "O 100%; stretches Al–O"}, {"frequency_cm-1": 442, "symmetry": "E2g", "area_percent_of_strongest": 6, "kinetic_energy_and_motion": "O 99%; stretches Al–O"}, {"frequency_cm-1": 773, "symmetry": "A1g", "area_percent_of_strongest": 100, "kinetic_energy_and_motion": "O 100%; stretches Cu–O and Al–O"}], "optical_modes_by_where_symmetry_allows_them": {"Raman": "A1g + E1g + 2E2g", "infrared": "2A2u + 2E1u", "neither Raman nor infrared": "2B1g + 2B2u + 2E2u"}, "mean_electronic_permittivity": 5.25}, "measured": ["Measured on CuAlO2 (R-3m): electronic permittivity 5.1 (single crystal, in the basal plane, fit to refractive-index dispersion from interference fringes).", "Measured on CuAlO2 (R-3m): electronic permittivity 3.6 (single crystal, along c, refractive index from interference fringes)."], "structure": {"cell": {"a": 2.845, "c": 11.295}, "sites": [["Cu", "2c", "1/3", "2/3", 0.25], ["Al", "2a", 0, 0, 0], ["O", "4f", "1/3", "2/3", 0.0853]], "relaxed_in": "r²SCAN", "starting_structure": "a measured one from the Crystallography Open Database"}, "ground_state": {"method": "r²SCAN", "program": "dft", "energy_above_hull_meV_per_atom": 0, "magnetic_order": "none"}, "notes_on_the_results": {"notes": ["In the vibration at 773 cm⁻¹, with the largest move of an atom taken as 0.1 Å, the first-order changes of length include +0.10 Å for Cu–O (1.86 Å long) and −0.05 Å for Al–O (1.90 Å long).", "With a least direct gap of only 2.82 eV in r²SCAN, the Raman strengths are rough, and in our test a gap of 1.2 eV gave ZnO the wrong strongest line. They grow fast as a gap narrows, so any error in the gap shows in them, and a laser of 2.33 eV that is near the real gap, or above it, gives other strengths, by resonance.", "A separate calculation of its harmonic spectrum, by frozen waves, found no imaginary mode at its own wavevectors."]}, "run_times": {"this_property": ["r²SCAN DFPT Γ-point phonons, permittivity and Born charges with their ground state (8 atoms, 300 k-points, further k-points of its own for the field's response): 28 s on 4 vCPUs (AMD EPYC 9R45).", "r²SCAN DFPT Raman tensors and χ⁽²⁾ with their ground state (8 atoms, 128 k-points, 363-point k-mesh for the density and further k-points of its own for the field's response): 40 s on 16 vCPUs (AMD EPYC).", "Together these used 13 vCPU-minutes."]}}